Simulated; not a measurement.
{"material": "amorphous SiO₂/largely crystalline HfO₂ with an oxide layer of 75% Lu and 25% Ti", "family": "dipole layers between amorphous silica and largely crystalline hafnia", "design": {"dopant": "Lu", "codopant": "Ti", "share": 25}, "added_cations_1e14_per_cm2": {"Lu": 5.44, "Ti": 1.81}, "method": "Learned potentials made this structure. NEP89 quenched the two films, and PET-MAD relaxed them, and then, with every mass set to 25 u, melted the middle of the stack at 5000 K, held it at 3200 K for 4.5 ps, cooled it to 1400 K in 9 ps and then to 100 K, and relaxed it. r²SCAN at 500 eV (PAW, Γ point, dipole correction) then relaxed it for up to 12 steps, towards 0.12 eV/Å. Atoms tagged 0 stayed where the potentials put them, and those tagged 2 moved as one body. The undoped stacks' and crystalline oxides' values were calculated beforehand in the DFT code, with the same PAW files. A threshold shift is the vacuum step of a blank, which is the same stack with a layer of HfO₂, less this stack's.", "check_against_measurements": "This method missed its check: for six elements, differences between mean shifts were 0.32 V off, where 0.25 was allowed and predicting no change gives 0.44. That supports a large change's direction, and not its size. The other quantities are unchecked. No measured shift was compared for Lu. Measured with Ti alone, in other stacks: about +0.25 V for 1 nm of its oxide (Maeng et al., Applied Physics Letters 96, 082905, 2010).", "limits": "There is no silicon channel, gate metal or fixed charge, and the layer was put at the interface by hand. The potentials have no explicit long-range electrostatics. PET-MAD's energies favour large dipoles more than r²SCAN's do, so it probably exaggerates differences between layers. The slab's free faces can set its gap. The melt's height is fixed by an assumed volume for each oxide, which the added thickness mostly repeats.", "note": "This is one small glass. Its step scatters from glass to glass by 0.6 to 1.2 V, depending on the layer, so only the mean of many is a prediction. A state's shares are as the DFT code divides it among the atoms, and another division would give other shares.", "zero_of_the_shifts": "The blank only adds HfO₂ to HfO₂, which should shift nothing, yet its vacuum step lies 0.26 ± 0.05 V from that of the stack with no layer, for an unknown cause. So the zero of these shifts is unsure by about that much, and those from the blank were mostly more negative than the measured ones. This layer's mean shift is negative from the blank and positive from the stack with no layer, so the calculation doesn't show which way it moves a threshold.", "threshold_shift_of_all_cells_V": {"mean": -0.221, "standard_error": 0.071, "cells": 128, "mean_from_the_stack_with_no_layer": 0.044}, "r2SCAN": {"vacuum_step_hafnia_less_silica_eV": -2.598, "slab_gap_eV": 2.957, "highest_filled_state_shares": {"Si": 0.03, "O": 0.9, "Hf": 0.0, "Lu": 0.06, "Ti": 0.0}, "lowest_empty_state_shares": {"Si": 0.01, "O": 0.21, "Hf": 0.02, "Lu": 0.01, "Ti": 0.76}, "threshold_shift_V": 0.196, "largest_force_left_eV_per_angstrom": 0.084, "dopants": {"Lu": {"effective_coordination_number": 5.26, "oxygen_bond_angstrom": 2.211, "share_of_its_oxygens_on_Si": 0.52, "share_of_its_oxygens_on_Hf": 0.56}, "Ti": {"effective_coordination_number": 3.94, "oxygen_bond_angstrom": 1.815, "share_of_its_oxygens_on_Si": 0.62, "share_of_its_oxygens_on_Hf": 0.25}}, "Si_O_Si_bridges": 39, "oxygens_on_one_Si": 18, "O_O_bonds": 0}, "structure_from_the_learned_potentials": {"cell_angstrom": [10.5, 10.5, 29.0], "elements": "Si O O O O O Si Si Si O O Si O O O O Si O Si O O Si Si O O O Si O O Si O O Si Si O Si O Si O O Si Si Si O O O O O Si O O O O O O O O O Si O O O Si O Si O Si O O O Si O Hf Hf Hf O O O O O O O O O O O O Hf Hf Hf O O Hf Hf Hf O Hf Hf O Hf Hf O O O O O Hf O O O Hf Hf O Hf O O O Hf O Hf O O O O O O O O Hf O O O O O O Hf Hf Hf O Hf O O O O O Lu Lu O Lu O O Lu Ti Ti O O O Lu O O O O O O Lu", "tags": "111000101110100101011000000101000111100011001001010100101011011010010101222211222112211111121122212121211122111121112212211112222212212122211122111111111111111111111", "positions_angstrom": [[0.104, 7.175, 12.113], [9.0, 5.365, 9.931], [5.127, 10.037, 10.521], [1.648, 9.165, 5.666], [3.771, 7.743, 5.288], [7.476, 1.032, 5.929], [9.776, 3.927, 16.925], [8.667, 5.42, 8.342], [7.601, 5.324, 10.746], [7.859, 6.586, 14.87], [6.824, 4.202, 9.868], [5.131, 8.196, 6.075], [4.71, 8.249, 12.712], [7.151, 5.95, 8.222], [3.136, 3.356, 7.231], [7.535, 4.696, 12.231], [9.757, 3.975, 6.319], [1.477, 8.102, 12.082], [4.71, 3.02, 7.203], [5.433, 3.062, 11.57], [1.613, 4.3, 9.431], [0.182, 9.459, 6.282], [2.316, 7.725, 5.984], [6.136, 0.165, 7.951], [9.752, 8.157, 5.944], [8.655, 4.036, 7.508], [6.038, 0.501, 6.391], [3.109, 10.187, 12.378], [9.465, 2.635, 5.514], [1.417, 4.357, 11.067], [4.958, 1.707, 6.265], [1.26, 6.576, 5.565], [10.224, 6.617, 6.129], [4.698, 9.769, 12.067], [0.595, 3.046, 11.593], [6.026, 2.823, 10.066], [0.624, 0.067, 12.939], [5.891, 5.716, 7.233], [1.317, 1.88, 8.532], [0.708, 3.971, 7.036], [6.405, 10.449, 9.544], [6.137, 3.991, 12.714], [0.189, 0.71, 8.691], [9.818, 6.382, 7.701], [7.053, 6.857, 10.893], [0.458, 9.828, 7.858], [9.933, 0.17, 5.566], [6.853, 1.426, 10.093], [9.016, 1.282, 6.282], [0.199, 2.782, 17.691], [6.062, 6.858, 6.059], [10.364, 0.507, 10.244], [9.345, 1.273, 7.903], [4.539, 5.926, 8.124], [3.589, 7.415, 9.982], [2.402, 7.455, 7.594], [9.395, 7.911, 11.332], [9.585, 5.311, 5.391], [1.773, 9.463, 12.978], [8.386, 9.092, 14.588], [4.741, 8.423, 7.646], [5.347, 0.26, 13.203], [9.051, 7.656, 14.869], [5.104, 2.772, 8.747], [7.812, 8.313, 11.092], [5.697, 9.625, 5.568], [1.774, 3.389, 8.102], [0.582, 5.751, 11.551], [5.662, 4.224, 6.633], [2.867, 4.567, 11.664], [3.788, 7.325, 8.401], [7.548, 9.303, 9.812], [4.476, 4.527, 23.272], [7.976, 9.78, 23.291], [6.226, 1.863, 22.176], [7.976, 0.748, 21.898], [2.636, 7.354, 20.126], [7.918, 7.259, 18.033], [6.228, 8.485, 23.66], [4.477, 3.274, 21.688], [7.98, 8.529, 21.705], [8.762, 1.428, 12.58], [2.139, 8.979, 14.511], [6.224, 5.674, 23.705], [6.223, 0.428, 23.712], [2.646, 1.989, 19.825], [6.285, 2.106, 20.177], [2.571, 6.123, 18.502], [4.529, 8.569, 19.544], [4.181, 5.376, 15.095], [6.277, 7.412, 20.11], [4.476, 0.747, 21.89], [7.768, 3.328, 19.542], [0.999, 8.935, 19.608], [4.476, 9.781, 23.287], [0.976, 0.748, 21.891], [0.976, 4.528, 23.278], [2.961, 0.615, 18.019], [4.479, 8.527, 21.704], [9.545, 0.813, 18.411], [7.975, 4.527, 23.276], [9.763, 7.442, 19.901], [2.726, 0.431, 23.708], [5.203, 6.847, 15.705], [8.845, 3.334, 15.76], [4.779, 1.694, 18.088], [2.728, 7.117, 22.185], [9.723, 3.235, 23.651], [6.183, 9.815, 19.342], [7.854, 2.017, 18.094], [4.608, 3.064, 19.527], [9.824, 6.553, 17.991], [9.729, 8.487, 23.661], [6.209, 0.138, 17.395], [0.67, 5.234, 19.091], [2.824, 9.796, 19.709], [7.977, 6.002, 21.892], [9.726, 1.866, 22.18], [0.074, 5.242, 16.456], [9.728, 7.118, 22.186], [2.728, 5.676, 23.706], [3.026, 4.332, 19.235], [6.088, 4.424, 19.082], [8.749, 4.621, 18.095], [2.978, 1.026, 16.11], [2.728, 3.236, 23.643], [0.972, 3.275, 21.694], [9.727, 0.43, 23.712], [2.726, 1.864, 22.174], [7.976, 3.275, 21.691], [0.917, 0.048, 18.134], [9.726, 5.676, 23.706], [0.978, 6.0, 21.892], [9.945, 7.703, 16.214], [0.977, 8.526, 21.704], [7.896, 8.663, 19.546], [0.976, 9.782, 23.287], [6.227, 7.118, 22.184], [6.225, 3.233, 23.645], [1.086, 3.372, 19.556], [5.858, 9.564, 15.615], [7.203, 9.044, 12.378], [4.478, 6.0, 21.887], [2.726, 8.488, 23.658], [8.162, 9.963, 17.781], [1.426, 7.035, 15.433], [3.496, 6.534, 11.89], [2.773, 5.663, 16.54], [6.204, 6.074, 17.61], [10.253, 7.17, 13.752], [9.745, 2.307, 20.0], [7.424, 0.355, 13.777], [10.344, 1.369, 11.866], [7.025, 3.097, 15.661], [1.19, 7.622, 17.963], [4.299, 9.647, 17.646], [9.635, 9.979, 19.894], [3.923, 10.216, 14.898], [6.804, 1.34, 15.795], [4.422, 6.948, 18.329], [5.153, 5.181, 13.233], [5.742, 4.276, 16.261], [2.785, 6.263, 13.997], [6.58, 3.0, 13.908], [6.357, 7.945, 14.239]]}, "structure_after_r2SCAN": {"cell_angstrom": [10.5, 10.5, 29.0], "elements": "Si O O O O O Si Si Si O O Si O O O O Si O Si O O Si Si O O O Si O O Si O O Si Si O Si O Si O O Si Si Si O O O O O Si O O O O O O O O O Si O O O Si O Si O Si O O O Si O Hf Hf Hf O O O O O O O O O O O O Hf Hf Hf O O Hf Hf Hf O Hf Hf O Hf Hf O O O O O Hf O O O Hf Hf O Hf O O O Hf O Hf O O O O O O O O Hf O O O O O O Hf Hf Hf O Hf O O O O O Lu Lu O Lu O O Lu Ti Ti O O O Lu O O O O O O Lu", "tags": "111000101110100101011000000101000111100011001001010100101011011010010101222211222112211111121122212121211122111121112212211112222212212122211122111111111111111111111", "positions_angstrom": [[0.21, 7.19, 12.106], [9.025, 5.325, 9.921], [5.286, 10.066, 10.504], [1.648, 9.165, 5.666], [3.771, 7.743, 5.288], [7.476, 1.032, 5.929], [10.152, 4.107, 16.768], [8.667, 5.42, 8.342], [7.644, 5.33, 10.75], [8.042, 6.78, 15.199], [6.757, 4.266, 9.905], [5.131, 8.196, 6.075], [4.892, 8.266, 12.678], [7.151, 5.95, 8.222], [3.136, 3.356, 7.231], [7.645, 4.649, 12.212], [9.757, 3.975, 6.319], [1.566, 8.129, 12.094], [4.71, 3.02, 7.203], [5.543, 2.906, 11.557], [1.63, 4.33, 9.403], [0.182, 9.459, 6.282], [2.316, 7.725, 5.984], [6.136, 0.165, 7.951], [9.752, 8.157, 5.944], [8.655, 4.036, 7.508], [6.038, 0.501, 6.391], [3.236, 10.173, 12.23], [9.465, 2.635, 5.514], [1.52, 4.391, 11.034], [4.958, 1.707, 6.265], [1.26, 6.576, 5.565], [10.224, 6.617, 6.129], [4.829, 9.783, 12.03], [0.756, 3.063, 11.589], [6.086, 2.804, 10.015], [0.794, 0.121, 12.946], [5.891, 5.716, 7.233], [1.317, 1.88, 8.532], [0.708, 3.971, 7.036], [6.533, 10.462, 9.5], [6.264, 3.873, 12.645], [0.189, 0.71, 8.691], [9.818, 6.382, 7.701], [7.15, 6.881, 10.928], [0.458, 9.828, 7.858], [9.933, 0.17, 5.566], [7.002, 1.458, 9.988], [9.016, 1.282, 6.282], [0.594, 2.985, 17.539], [6.062, 6.858, 6.059], [10.411, 0.487, 10.251], [9.345, 1.273, 7.903], [4.539, 5.926, 8.124], [3.623, 7.471, 9.977], [2.402, 7.455, 7.594], [9.51, 7.904, 11.294], [9.585, 5.311, 5.391], [1.934, 9.504, 12.932], [8.638, 9.184, 14.469], [4.741, 8.423, 7.646], [5.463, 0.257, 13.192], [9.284, 7.796, 14.92], [5.104, 2.772, 8.747], [7.944, 8.338, 11.032], [5.697, 9.625, 5.568], [1.774, 3.389, 8.102], [0.672, 5.759, 11.556], [5.662, 4.224, 6.633], [2.996, 4.597, 11.564], [3.788, 7.325, 8.401], [7.672, 9.295, 9.73], [4.905, 4.774, 23.136], [8.405, 10.026, 23.154], [6.654, 2.109, 22.039], [8.405, 0.994, 21.762], [3.087, 7.569, 19.988], [8.308, 7.42, 18.004], [6.656, 8.732, 23.523], [4.906, 3.521, 21.551], [8.408, 8.776, 21.569], [8.927, 1.539, 12.526], [2.36, 9.033, 14.454], [6.652, 5.921, 23.569], [6.651, 0.675, 23.575], [3.066, 2.202, 19.671], [6.702, 2.349, 20.038], [3.024, 6.312, 18.383], [4.933, 8.73, 19.398], [4.404, 5.367, 14.991], [6.672, 7.667, 20.02], [4.905, 0.993, 21.754], [8.183, 3.556, 19.391], [1.411, 9.136, 19.464], [4.904, 10.028, 23.151], [1.404, 0.995, 21.755], [1.404, 4.775, 23.142], [3.349, 0.83, 17.947], [4.907, 8.773, 21.568], [9.949, 1.003, 18.284], [8.403, 4.774, 23.14], [10.2, 7.66, 19.792], [3.154, 0.678, 23.572], [5.376, 6.916, 15.482], [9.2, 3.542, 15.6], [5.191, 1.887, 17.941], [3.156, 7.364, 22.048], [10.151, 3.482, 23.515], [6.553, 10.019, 19.205], [8.29, 2.246, 17.964], [5.049, 3.298, 19.362], [10.212, 6.734, 17.92], [10.158, 8.734, 23.525], [6.571, 0.3, 17.278], [1.083, 5.424, 18.961], [3.232, 10.004, 19.601], [8.405, 6.249, 21.756], [10.154, 2.112, 22.043], [0.424, 5.436, 16.302], [10.156, 7.365, 22.05], [3.156, 5.922, 23.569], [3.441, 4.555, 19.189], [6.508, 4.621, 18.836], [9.159, 4.816, 17.949], [3.291, 1.183, 16.02], [3.156, 3.482, 23.507], [1.4, 3.522, 21.557], [10.156, 0.677, 23.576], [3.155, 2.111, 22.038], [8.404, 3.522, 21.554], [1.32, 0.236, 18.023], [10.154, 5.922, 23.569], [1.406, 6.247, 21.755], [10.278, 7.92, 16.18], [1.405, 8.772, 21.568], [8.288, 8.881, 19.422], [1.404, 10.029, 23.15], [6.655, 7.364, 22.048], [6.653, 3.48, 23.508], [1.496, 3.578, 19.415], [6.188, 9.671, 15.545], [7.368, 9.128, 12.3], [4.906, 6.247, 21.751], [3.155, 8.734, 23.522], [8.541, 10.16, 17.681], [1.686, 7.067, 15.356], [3.671, 6.534, 11.841], [3.084, 5.7, 16.476], [6.668, 6.248, 17.23], [10.347, 7.164, 13.746], [10.165, 2.514, 19.871], [7.59, 0.456, 13.674], [10.51, 1.401, 11.835], [7.397, 3.186, 15.53], [1.613, 7.784, 17.835], [4.637, 9.826, 17.51], [10.041, 10.189, 19.771], [4.146, 10.217, 14.937], [7.306, 1.417, 15.724], [4.887, 7.11, 18.154], [5.269, 5.052, 13.138], [6.105, 4.374, 16.075], [2.986, 6.243, 13.922], [6.767, 2.902, 13.836], [6.593, 8.07, 14.157]]}, "run_times": ["melt and quench of 2 cells with the learned potential PET-MAD, 64 runs (165 atoms): 2,186 to 5,502 s each on 4 vCPUs (AMD EPYC, Intel Xeon).", "r²SCAN relaxation, 128 runs (165 atoms): 105 to 862 s each on 16 vCPUs (AMD EPYC, Intel Xeon).", "HSE06 single point, 4 runs (165 atoms): 472 to 562 s each on 16 vCPUs (AMD EPYC)."]}